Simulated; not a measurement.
{"formula": "MgZn3O4", "space_group": "Pmn2_1", "property": "point defect", "of": {"defect": "Al on Zn's site", "site": ["Zn", "2a", 0, 0.8307, 0.4997]}, "method": {"name": "DD-RSH-CAM supercell at one k-point, with the atoms held where r²SCAN left them after a search in PBEsol, and corrected for its size", "program": "VASP 6.6.1, with our DFT code for the band gap and the permittivities, and pydefect 0.10.1 for the correction", "known_error": "Seventeen donors' levels were 0.19 eV from measured ones on average, but the six deeper than 0.1 eV were 0.4 off and the worst 1.7."}, "notes": ["Charges from +1 to −1 were calculated, in a supercell of 64 atoms whose images lie 10.0 Å apart. There, at one mean-value k-point, away from Γ, VASP relaxed nine defect structures with PBEsol, and then, with r²SCAN, the best at each charge that the defect held. A relaxation stops, often at its first step in the second functional, once it is predicted to gain under 4 meV more in the first or 8 meV in the second, and that gain is counted. One that runs out of steps may have up to 50 meV left. The size correction (after Kumagai and Oba) uses a static permittivity of 7.6 to 8.5 by axis. Of two sites it is on the one that is lowest at a charge of +1, by 0.00 eV in PBEsol. Its other charges were started only there, and on another site its levels may differ.", "Only the nearest neighbours are listed, so longer bonds may be left out.", "The remaining notes are on the crystal's structure and ground state.", "The gap of an oxide of Zn, Cd, In or tetravalent Sn in r²SCAN is often half the real one."], "caution": "Some of these results are doubtful; see the notes after them.", "structure": {"cell": {"a": 6.486, "b": 5.617, "c": 5.187}, "sites": [["Mg", "2a", 0, 0.1659, 0], ["Zn", "2a", 0, 0.8307, 0.4997], ["Zn", "4b", 0.2499, 0.3342, 0.5], ["O", "2a", 0, 0.1657, 0.6195], ["O", "2a", 0, 0.8339, 0.1175], ["O", "4b", 0.2487, 0.3326, 0.1178]], "relaxed_in": "r²SCAN", "starting_structure": "a calculated one from the Alexandria database"}, "values": {"host_band_gap_eV": 4.89, "stable_charges": [1, 0], "transition_levels": [{"charges": "+1/0", "above_valence_band_eV": 4.83, "below_conduction_band_eV": 0.06, "kind": "shallow donor"}]}, "ground_state": {"method": "r²SCAN", "program": "our DFT code", "energy_above_hull_meV_per_atom": 24, "magnetic_order": "none"}, "notes_on_the_results": {"notes": ["VASP then ran DD-RSH-CAM on two of the defect's structures and on the perfect cell, with the atoms held. Those are the states that were stable in r²SCAN or might become so, and the hybrid hasn't tested any other charge. The valence-band top is the perfect cell's highest level, moved by r²SCAN's step from its k-point to the true top, and the gap of 4.9 eV is DD-RSH-CAM's by our DFT code. DD-RSH-CAM's share of exact exchange falls from 100% at short range to 26% at long range, which is the inverse of the crystal's electronic permittivity, and is half way between at 0.3 Å.", "As the Fermi level rises through the gap, the defect's charge goes from +1 to 0. (+1/0) is shallow: no deeper state of its electron was found, and a hydrogen-like model with a calculated band mass of 0.27 free-electron masses binds it by roughly 0.058 eV. No negative state was found to be stable in the gap.", "Counting from the valence-band top, the study from r²SCAN's energies, in HSE06's gap of 3.2 eV, has (+1/0) shallow, about 0.058 eV from the conduction-band bottom by a hydrogen-like model.", "At a charge of +1, it has 4 O at 1.80 Å, where Zn had 4 O at 1.98 Å.", "In DD-RSH-CAM some of the charge is in a band at a charge of 0, so that state is left out.", "At a charge of −1 the extra electrons spread widely from each of the search's usual starting structures that settled in PBEsol, whose conduction band lies too low. So four distorted starting structures were relaxed again at a k-point where that band lies 1.08 eV higher. None gave a settled structure with those electrons localised in the gap. A DX centre isn't ruled out.", "These further numbers aren't settled. A state at a charge of 0 isn't counted, since some of the charge is in a band. If it is counted, then by DD-RSH-CAM's own states, at +1 and 0, (+1/0) lies 0.02 eV below the conduction-band bottom. The energy of so spread an electron depends on the cell. At its one k-point, the perfect crystal's lowest empty level lies 0.83 eV above the conduction-band bottom, and the electron gains up to 0.52 eV by exchange with itself.", "A shallow level's depth isn't the hybrid's own, since the model takes its mass and permittivity from the study in r²SCAN. In our tests on nine oxides of Zn, Cd or main-group metals, DD-RSH-CAM's gap was always wider than the measured one, by 0.7 eV on average. So this gap may be too wide, and levels may lie nearer one edge or both than is given."]}, "run_times": {"this_property": ["Our DFT code, r²SCAN DFPT permittivity and Born charges with their ground state (16 atoms, 96 k-points, further k-points of its own for the field's response): 46 s on 16 vCPUs (AMD EPYC).", "Our DFT code, RPA@r²SCAN dielectric matrix at one q-point with its ground state (16 atoms, 2 k-points, 788 empty bands, 150 eV screening cutoff): 11 s on 16 vCPUs (AMD EPYC).", "Our DFT code, DD-RSH-CAM single point (16 atoms, 54 k-points): 63 s on 16 vCPUs (AMD EPYC).", "Our DFT code, DD-RSH-CAM's screened stand-in single point with band energies (16 atoms, 54 k-points, bands at 1 k-point): 64 s on 16 vCPUs (AMD EPYC).", "Our DFT code, r²SCAN single point (16 atoms, 48 k-points): 11 s on 4 vCPUs (AMD EPYC).", "Our DFT code, HSE06 single point with band energies (16 atoms, 54 k-points, bands at 1 k-point): 48 s on 16 vCPUs (AMD EPYC).", "Our DFT code, r²SCAN single point with band energies (16 atoms, 108 k-points, bands at 4 k-points): 14 s on 4 vCPUs (AMD EPYC).", "Our DFT code, r²SCAN DFPT Γ-point phonons, permittivity and Born charges with their ground state (16 atoms, 96 k-points, further k-points of its own for the field's response): 77 s on 16 vCPUs (AMD EPYC).", "pydefect, finite-size charge corrections, 9 runs: 2 to 3 s each on 4 vCPUs (AMD EPYC), summing to 20 s.", "Its runs, timed or not, include those on the perfect crystal, and the semilocal search for the defect's structures."]}}